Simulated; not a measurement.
{"formula": "C18H20N2O6S2", "space_group": "C2", "property": "orbital make-up of the electronic states", "method": {"name": "r²SCAN+rVV10, with Löwdin's projections of the states", "program": "our DFT code", "known_error": "In our tests on 61 crystals, our DFT code and VASP agreed within 0.05 eV on a centre and 1 point on a share nine times in ten, but another choice of orbitals often changes a share by 10 to 60% of itself, and typically moves a centre by 0.1 eV, or by 0.3 for an early metal's d and 0.7 for a metal's p."}, "notes": ["Our DFT code projects the states on free atoms' orbitals, made orthogonal by Löwdin's method, and our own script averages over energy, so counts and shares are approximate.", "A shell's centre is the mean energy of the middle 80% of its filled states, over all its element's atoms, and its marks are the means around their 10% and 90% points. Its count includes its share of the bonds, so a formally empty shell has one too.", "Energies are from the valence-band top, and states are counted down to −12 eV. A shell may have gaps between its marks, so its centre is a mean and needn't be a level. Weight in a distant band can pull a mark far out, and the centre too.", "The shares of the highest filled and the lowest empty state are means over any states that are degenerate with them. Those within 0.3 eV can differ, since a flatter band nearby can outweigh that state.", "The rest of the states lies in shells that aren't named, such as most elements' outer s, or in no orbital, as between the atoms.", "The remaining notes are on the crystal's structure and ground state.", "In a crystal of molecules, the gap in r²SCAN+rVV10 was typically 35 to 45% narrower than by G₀W₀ in our tests."], "caution": "Some of these results are doubtful; see the notes after them.", "structure": {"cell": {"a": 16.733, "b": 7.613, "c": 7.427, "beta": 107.44}, "sites": [["C", "4c", 0.037, 0.0212, 0.3494], ["C", "4c", 0.0502, 0.9505, 0.6738], ["C", "4c", 0.1175, 0.9848, 0.8596], ["C", "4c", 0.1578, 0.522, 0.1835], ["C", "4c", 0.175, 0.0547, 0.6085], ["C", "4c", 0.1789, 0.5, 0.3701], ["C", "4c", 0.1967, 0.9634, 0.8006], ["C", "4c", 0.22, 0.5318, 0.0739], ["C", "4c", 0.2327, 0.9844, 0.5018], ["H", "4c", 0.0922, 0.5325, 0.1016], ["H", "4c", 0.11, 0.1193, 0.9042], ["H", "4c", 0.1128, 0.896, 0.9712], ["H", "4c", 0.1307, 0.4963, 0.4409], ["H", "4c", 0.1673, 0.0911, 0.2661], ["H", "4c", 0.1828, 0.1974, 0.6256], ["H", "4c", 0.2053, 0.8237, 0.7756], ["H", "4c", 0.2159, 0.4812, 0.8147], ["H", "4c", 0.2166, 0.8455, 0.468], ["H", "4c", 0.2279, 0.6696, 0.0382], ["O", "4c", 0.0607, 0.0713, 0.2167], ["O", "4c", 0.1899, 0.4317, 0.9052], ["O", "4c", 0.2277, 0.0786, 0.3322], ["N", "4c", 0.085, 1.0153, 0.5315], ["S", "4c", 0.0289, 0.7043, 0.6445]], "relaxed_in": "r²SCAN+rVV10", "starting_structure": "a measured one from the Crystallography Open Database"}, "values": {"filled_shells": {"C 2p": {"electrons_per_atom": 2.6, "centre_eV": -5.6, "lower_mark_eV": -9.7, "upper_mark_eV": -1.9}, "H 1s": {"electrons_per_atom": 0.6, "centre_eV": -5.82, "lower_mark_eV": -9.9, "upper_mark_eV": -2.3}, "O 2p": {"electrons_per_atom": 4.7, "centre_eV": -4.05, "lower_mark_eV": -8.1, "upper_mark_eV": -1.2}, "N 2p": {"electrons_per_atom": 3.2, "centre_eV": -5.81, "lower_mark_eV": -10.8, "upper_mark_eV": -1.3}, "S 3p": {"electrons_per_atom": 4.0, "centre_eV": -2.89, "lower_mark_eV": -6.8, "upper_mark_eV": 0.0}}, "shares_within_0.3_eV_of_the_valence_band_top_percent": {"S 3p": 85, "O 2p": 6, "C 2p": 5, "N 2p": 1, "H 1s": 1, "the rest": 3}, "shares_within_0.3_eV_of_the_conduction_band_bottom_percent": {"S 3p": 53, "C 2p": 18, "O 2p": 4, "N 2p": 3, "H 1s": 3, "the rest": 19}, "shares_of_the_highest_filled_state_percent": {"S 3p": 80, "O 2p": 9, "C 2p": 7, "N 2p": 1, "H 1s": 1, "the rest": 2}, "shares_of_the_lowest_empty_state_percent": {"S 3p": 68, "C 2p": 10, "O 2p": 3, "H 1s": 3, "N 2p": 1, "the rest": 15}}, "ground_state": {"method": "r²SCAN+rVV10", "program": "our DFT code", "energy_above_hull_meV_per_atom": 233, "magnetic_order": "none"}, "notes_on_the_results": {"notes": ["What a shell has below the lowest energy that is counted, as in the 2s bands of N, O and F, is left out, so its count can be short. That limit may run through a band here, so the marks and centres of N 2p may depend on it.", "The remaining notes are on the crystal's structure and ground state.", "Its volume ends 8% smaller and its cell's b ends 7% shorter than in the measured structure from which it began. The calculation leaves out thermal and zero-point expansion."]}, "run_times": {"this_property": ["Our DFT code, r²SCAN+rVV10 single point with density of states (48 atoms, 4×4×4 k-mesh, 8×8×8 k-mesh for the density of states): 2.0 min on 16 vCPUs (AMD EPYC)."]}}